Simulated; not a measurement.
{"formula": "AgHfCl6", "space_group": "C2/m", "property": "refractive index and optical absorption", "method": {"name": "r²SCAN+rVV10 by independent particles, moved to HSE06's gap, without excitons, local fields, phonons or spin–orbit coupling", "program": "dft", "known_error": "We have no test on magnets, and in our tests on 54 other crystals with direct gaps over 1.2 eV, it missed the refractive index measured below the gap by 3% on average."}, "notes": ["The onsets share the error of HSE06's gap. We have no test on such magnets, and in our tests on 44 magnetic insulators of 3d metals HSE06 missed the measured gap by 0.7 eV on average.", "The remaining notes are on the crystal's structure and ground state.", "Without a U, the gap in r²SCAN+rVV10 of a compound with moments on an open d shell can be several times too narrow.", "r²SCAN+rVV10 can choose the wrong magnetic order, or give one to a crystal that really has none."], "caution": "Some of these results are doubtful; see the notes after them.", "structure": {"cell": {"a": 9.974, "b": 7.142, "c": 6.595, "beta": 111.34}, "sites": [["Ag", "2a", 0, 0, 0], ["Hf", "2c", 0, 0, 0.5], ["Cl", "4i", 0.2335, 0, 0.4748], ["Cl", "8j", 0.0766, 0.2402, 0.7937]], "relaxed_in": "r²SCAN+rVV10", "starting_structure": "a calculated one from the Alexandria database"}, "values": {"refractive_index_at_long_wavelengths": 2.08, "electronic_permittivity": 4.34, "refractive_index_at_589_nm": 2.1, "refractive_index_at_589_nm_by_polarisation": {"at 50° from c": 1.78, "at 6° from b": 2.03, "at 29° from a": 2.47}, "birefringence_at_long_wavelengths": 0.437, "birefringence_at_589_nm": 0.689, "abbe_number": null, "onset_of_direct_absorption_at_1_per_μm_eV": 1.49, "onset_above_band_gap_eV": 0.06, "onset_of_direct_absorption_at_10_per_μm_eV": 1.53, "direct_absorption_at_589_nm_per_μm": 4.5, "efficiency_of_an_ideal_solar_cell_0.5_μm_thick_by_direct_absorption_percent": 29.9}, "ground_state": {"method": "r²SCAN+rVV10", "program": "dft", "energy_above_hull_meV_per_atom": 59, "magnetic_order": "antiferromagnetic"}, "notes_on_the_results": {"notes": ["Every transition is moved up by 0.87 eV, which makes the least direct gap 1.49 eV, as in HSE06. The band gap in HSE06 is 1.43 eV, and without phonons nothing is absorbed between the two.", "The transition across r²SCAN+rVV10's least direct gap is forbidden or nearly so: its Kane energy 2|p|²/m is under 0.01 eV. No transition at that point up to 3.0 eV higher has a mean Kane energy of 1 eV. But absorption is strong just above that gap, so the transition across the least direct gap doesn't describe the edge.", "The polarisations' onsets lie close together: their spread, from where one reaches 1 per μm to where all do, is 0.02 eV.", "Up to 8 eV, the mean ε₂, smoothed by 0.1 eV, has 5 peaks, of which the lowest in energy and the most prominent are 2.6 at 1.6 eV, 1.8 at 2.5 eV, 2.5 at 3.3 eV and 3.9 at 6.1 eV.", "Light of 589 nm lies above the direct gap, so the index there is the real part of a complex one, which we haven't tested and which can change fast with the wavelength. The mean index doesn't rise from 656 nm to 486, where it is 2.02 and 1.99, so it has no Abbe number.", "Sunlight (AM1.5G) offers 31.6 mA/cm² above the band gap of 1.43 eV, of which a film 500 nm thick on a mirror, with no reflection at its front, absorbs 28.7 by direct transitions. With only the radiative loss of a perfect absorber with that gap, a film's efficiency would be 29.9%. That is as uncertain as the absorption near the edge.", "The shift exceeds the gap that it corrects, so the strength of the absorption near the edge is uncertain. Where that absorption is strong, the index is uncertain too, even at long wavelengths. In a magnet one shift for all transitions is crude, and those within an ion's own shell, which colour many such crystals, are missing. Local fields would lower the index and the absorption most for light polarised perpendicular to its chains.", "The remaining notes are on the crystal's structure and ground state.", "The crystal's relaxation moved far from the starting structure."]}, "run_times": {"this_property": ["HSE06 single point with band energies (16 atoms, 18 k-points, bands at 7 k-points, spin-polarised): 71 s on 16 vCPUs (Intel Xeon).", "r²SCAN+rVV10 single point with independent-particle optics (16 atoms, 90 k-points, 176 bands, k·p interpolation between the k-points, spin-polarised): 2.9 min on 16 vCPUs (Intel Xeon).", "r²SCAN+rVV10 single point with independent-particle optics (16 atoms, 90 k-points, 1 k-point for the optics, 35 empty bands, spin-polarised): 53 s on 16 vCPUs (Intel Xeon).", "Together these used 79 vCPU-minutes."]}}